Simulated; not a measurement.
{"formula": "Pd15Cu4Au", "space_group": "P4/mmm", "property": "electric field gradients and quadrupole couplings", "method": {"name": "r²SCAN", "program": "dft", "known_error": "In our tests on 74 crystals, 83 quadrupole couplings of various elements lay typically 10% from the measured ones, and within 25% four times in five, though small ones can be far off."}, "notes": ["Spin–orbit coupling is left out, which can move the gradients at and beside Au. In our tests it moved some heavy elements' by next to nothing, and Bi's in Bi₂Se₃ by over half."], "caution": "Some of these results are doubtful; see the notes after them.", "values": {"sites": null}, "structure": {"cell": {"a": 3.871, "c": 19.24}, "sites": [["Pd", "1a", 0, 0, 0], ["Pd", "2e", 0, 0.5, 0.5], ["Pd", "2g", 0, 0, 0.2053], ["Pd", "2g", 0, 0, 0.4015], ["Pd", "4i", 0, 0.5, 0.1068], ["Pd", "4i", 0, 0.5, 0.3033], ["Cu", "2h", 0.5, 0.5, 0.2048], ["Cu", "2h", 0.5, 0.5, 0.4017], ["Au", "1c", 0.5, 0.5, 0]], "relaxed_in": "r²SCAN", "starting_structure": "a calculated one from the Alexandria database"}, "ground_state": {"method": "r²SCAN", "program": "dft", "energy_above_hull_meV_per_atom": 1, "magnetic_order": "none"}, "notes_on_the_results": {"notes": ["The gradients are for atoms at rest. Vzz is the tensor's principal value of largest size, in 10²¹ V/m², and η its asymmetry. C_Q is the size of eQVzz/h, for ¹⁹⁷Au, which has spin 3/2 and Q = +547 mb (Stone, IAEA, INDC(NDS)-0833, 2021). A site's number counts its element's sites in the structure's order. None is given as a value, since a gradient at Au didn't settle.", "The gradient at Au didn't settle, since its Vzz of about +0.20 changes by 0.43 on a coarser mesh of k-points.", "Vzz at other sites: Pd1 +2.46, Pd2 +1.18, Pd3 +1.59, Pd4 +1.38, Pd5 +2.09, Pd6 +1.39 (with η = 0.82, so of unsure sign), Cu1 −0.11, Cu2 −0.11. Vzz at Cu is unsure, since it changes much with the k-points.", "At another element's site that isn't called unsure, a coarser mesh of k-points may change the gradient by up to a quarter, or by 0.04 × 10²¹ V/m² where it is small."]}, "run_times": {"this_property": ["r²SCAN single point with electric field gradients, 2 runs (20 atoms, 800 eV cutoff): 60 s (324 k-points) and 2.4 min (676 k-points) on 16 vCPUs (Intel Xeon)."]}}